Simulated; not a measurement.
{"material": "amorphous Si₀.₇Ca₀.₃O₁.₀₃N₀.₄₄ on GaN", "family": "amorphous insulators on GaN and silicon carbide", "design": {"channel": "GaN", "host": "Si", "guest": "Ca", "share": 0.3, "nitrogen": 0.3}, "what": "one periodic stack of amorphous Si₀.₇Ca₀.₃O₁.₀₃N₀.₄₄ and GaN(0001), with two interfaces", "formula": "Ca15Ga120H18N144O58Si35", "method": "Quenched from the melt with the learned potential PET-MAD, and partly relaxed in r²SCAN with the channel's inner planes held. The barriers use this stack's line-up, HSE06 edges for the channel, and dielectric-dependent PBE0 edges for the vibrating glass. The channel is two mirrored halves, whose backs are capped with hydrogen and face each other across a gap.", "check_against_measurements": {"summary": "Barriers for holes were compared with 18 photoemission values from three groups, mostly of simple oxides on GaN. A change of insulator within one group's values was 0.63 eV off, against 1.03 eV for predicting no change, but among the metal oxides alone it was hardly better than predicting no change. Barriers for electrons failed the same check (1.6 eV off, no better than no change), and oxynitrides, the interface's own dipole and the other properties are unchecked.", "properties": {"barrier for holes": {"bar": "missed, with an error in a change of 0.63 eV, where 0.5 was allowed and predicting no change gives 1.03", "least_change_taken_as_resolved": "0.65 eV"}}, "failed": {"barrier for electrons": "an error in a change of 1.63 eV, against a bar of 0.50 and 1.60 for predicting no change"}}, "known_limit": "Against 12 measured cases on GaN and SiC, ten of this method's conduction edges were within about 0.8 eV, as often high as low. MgO's was about 3 eV too low, and that of an oxide of Al and Ti 1.5 eV too high. So a change in the barrier for electrons between insulators was no better than predicting none.", "caveats": ["By our own rule, a cell is partly crystallised if its cations' strongest Bragg peak is over half a perfect crystal's. Glassy ones have 0.15 to 0.4 of it, and some lie between.", "The hybrid's gaps of these glasses can miss those of real films by about 2 eV either way. Silica's is 9.9 eV against a measured 8.9 (Afanas'ev and Stesmans, 2000), and MgO's barriers on GaN are 2.3 eV for holes and 0.1 for electrons, against a measured 1.2 and 2.8 (Supardan and colleagues, 2019)."], "against_photoemission": "This very pair wasn't compared. In the check's SiO₂ on GaN, the barrier for holes is within 0.1 eV of the median of 2 series of measurements (whose values span 1.2 eV). Nitrogen moves the valence edge, and this design may miss by another amount.", "quench_ps": 13.8, "partly_crystallised": false, "strongest_bragg_peak_of_the_cations": 0.16, "barriers_ev": {"electrons": 2.354, "holes": 0.875}, "r2scan_gap_at_one_k_point_ev": 1.241, "largest_force_left_ev_angstrom": 0.031, "structure_from_learned_potential": {"lattice_angstrom": [[9.567, 5.524, 0.0], [-9.567, 5.524, 0.0], [0.0, 0.0, 47.094]], "sites_fractional": [["Ga", 0.9996, 0.5006, 0.5935], ["Ga", 0.1653, 0.8419, 0.5963], ["Ga", 0.9956, 0.998, 0.5959], ["Ga", 0.1652, 0.3356, 0.5947], ["Ga", 0.3382, 0.6704, 0.5964], ["Ga", 0.3261, 0.1696, 0.597], ["Ga", 0.509, 0.5081, 0.5921], ["Ga", 0.6745, 0.84, 0.5993], ["Ga", 0.5018, 0.9995, 0.5919], ["Ga", 0.6579, 0.3255, 0.5958], ["Ga", 0.8356, 0.6567, 0.599], ["Ga", 0.8371, 0.17, 0.5941], ["N", 0.17, 0.6722, 0.5843], ["N", 0.3376, 0.0083, 0.5813], ["N", 0.1603, 0.1661, 0.5815], ["N", 0.3384, 0.5043, 0.5828], ["N", 0.5036, 0.8307, 0.5816], ["N", 0.4955, 0.3349, 0.5822], ["N", 0.6759, 0.6745, 0.5834], ["N", 0.8337, 0.0017, 0.5822], ["N", 0.6695, 0.1686, 0.5814], ["N", 0.828, 0.4921, 0.5826], ["N", 0.9957, 0.8324, 0.5819], ["N", 0.0024, 0.3383, 0.5803], ["Ga", 0.1679, 0.6685, 0.5411], ["Ga", 0.3335, 0.0014, 0.5404], ["Ga", 0.1655, 0.1657, 0.5405], ["Ga", 0.3335, 0.5007, 0.5404], ["Ga", 0.5012, 0.8323, 0.5406], ["Ga", 0.4987, 0.3323, 0.5403], ["Ga", 0.6698, 0.6698, 0.5411], ["Ga", 0.8333, 0.9994, 0.5408], ["Ga", 0.6676, 0.1675, 0.5401], ["Ga", 0.8321, 0.4996, 0.5408], ["Ga", 0.9993, 0.8334, 0.541], ["Ga", 0.0003, 0.3336, 0.5396], ["N", 0.0, 0.5, 0.527], ["N", 0.1667, 0.8333, 0.527], ["N", 0.0, 0.0, 0.527], ["N", 0.1667, 0.3333, 0.527], ["N", 0.3333, 0.6667, 0.527], ["N", 0.3333, 0.1667, 0.527], ["N", 0.5, 0.5, 0.527], ["N", 0.6667, 0.8333, 0.527], ["N", 0.5, 0.0, 0.527], ["N", 0.6667, 0.3333, 0.527], ["N", 0.8333, 0.6667, 0.527], ["N", 0.8333, 0.1667, 0.527], ["Ga", 0.0, 0.5, 0.4855], ["Ga", 0.1667, 0.8333, 0.4855], ["Ga", 0.0, 0.0, 0.4855], ["Ga", 0.1667, 0.3333, 0.4855], ["Ga", 0.3333, 0.6667, 0.4855], ["Ga", 0.3333, 0.1667, 0.4855], ["Ga", 0.5, 0.5, 0.4855], ["Ga", 0.6667, 0.8333, 0.4855], ["Ga", 0.5, 0.0, 0.4855], ["Ga", 0.6667, 0.3333, 0.4855], ["Ga", 0.8333, 0.6667, 0.4855], ["Ga", 0.8333, 0.1667, 0.4855], ["N", 0.1667, 0.6667, 0.4719], ["N", 0.3333, 1.0, 0.4719], ["N", 0.1667, 0.1667, 0.4719], ["N", 0.3333, 0.5, 0.4719], ["N", 0.5, 0.8333, 0.4719], ["N", 0.5, 0.3333, 0.4719], ["N", 0.6667, 0.6667, 0.4719], ["N", 0.8333, 1.0, 0.4719], ["N", 0.6667, 0.1667, 0.4719], ["N", 0.8333, 0.5, 0.4719], ["N", 0.0, 0.8333, 0.4719], ["N", 1.0, 0.3333, 0.4719], ["Ga", 0.1667, 0.6667, 0.4303], ["Ga", 0.3333, 1.0, 0.4303], ["Ga", 0.1667, 0.1667, 0.4303], ["Ga", 0.3333, 0.5, 0.4303], ["Ga", 0.5, 0.8333, 0.4303], ["Ga", 0.5, 0.3333, 0.4303], ["Ga", 0.6667, 0.6667, 0.4303], ["Ga", 0.8333, 1.0, 0.4303], ["Ga", 0.6667, 0.1667, 0.4303], ["Ga", 0.8333, 0.5, 0.4303], ["Ga", 0.0, 0.8333, 0.4303], ["Ga", 1.0, 0.3333, 0.4303], ["N", 0.0, 0.5, 0.4167], ["N", 0.1667, 0.8333, 0.4167], ["N", 0.0, 0.0, 0.4167], ["N", 0.1667, 0.3333, 0.4167], ["N", 0.3333, 0.6667, 0.4167], ["N", 0.3333, 0.1667, 0.4167], ["N", 0.5, 0.5, 0.4167], ["N", 0.6667, 0.8333, 0.4167], ["N", 0.5, 0.0, 0.4167], ["N", 0.6667, 0.3333, 0.4167], ["N", 0.8333, 0.6667, 0.4167], ["N", 0.8333, 0.1667, 0.4167], ["Ga", 0.0, 0.5, 0.3752], ["Ga", 0.1667, 0.8333, 0.3752], ["Ga", 0.0, 0.0, 0.3752], ["Ga", 0.1667, 0.3333, 0.3752], ["Ga", 0.3333, 0.6667, 0.3752], ["Ga", 0.3333, 0.1667, 0.3752], ["Ga", 0.5, 0.5, 0.3752], ["Ga", 0.6667, 0.8333, 0.3752], ["Ga", 0.5, 0.0, 0.3752], ["Ga", 0.6667, 0.3333, 0.3752], ["Ga", 0.8333, 0.6667, 0.3752], ["Ga", 0.8333, 0.1667, 0.3752], ["N", 0.1667, 0.6667, 0.3616], ["N", 0.3333, 1.0, 0.3616], ["N", 0.1667, 0.1667, 0.3616], ["N", 0.3333, 0.5, 0.3616], ["N", 0.5, 0.8333, 0.3616], ["N", 0.5, 0.3333, 0.3616], ["N", 0.6667, 0.6667, 0.3616], ["N", 0.8333, 1.0, 0.3616], ["N", 0.6667, 0.1667, 0.3616], ["N", 0.8333, 0.5, 0.3616], ["N", 0.0, 0.8333, 0.3616], ["N", 1.0, 0.3333, 0.3616], ["H", 0.3333, 1.0, 0.3399], ["H", 0.1667, 0.1667, 0.3399], ["H", 0.3333, 0.5, 0.3399], ["H", 0.5, 0.8333, 0.3399], ["H", 0.6667, 0.6667, 0.3399], ["H", 0.6667, 0.1667, 0.3399], ["H", 0.8333, 0.5, 0.3399], ["H", 0.0, 0.8333, 0.3399], ["H", 1.0, 0.3333, 0.3399], ["Ga", 0.0024, 0.5047, 0.0032], ["Ga", 0.1705, 0.8235, 0.9991], ["Ga", 0.9925, 0.9769, 0.9976], ["Ga", 0.1604, 0.3219, 0.0001], ["Ga", 0.3494, 0.6676, 0.9994], ["Ga", 0.3337, 0.1658, 0.0056], ["Ga", 0.4975, 0.4998, 0.9927], ["Ga", 0.6457, 0.8148, 0.9994], ["Ga", 0.5088, 0.9951, 0.9978], ["Ga", 0.6709, 0.3286, 0.9992], ["Ga", 0.8202, 0.6524, 0.9994], ["Ga", 0.8495, 0.1642, 0.0031], ["N", 0.178, 0.6637, 0.0143], ["N", 0.3402, 0.9998, 0.0118], ["N", 0.1619, 0.1544, 0.014], ["N", 0.3298, 0.4897, 0.0121], ["N", 0.4988, 0.8376, 0.0165], ["N", 0.5039, 0.3332, 0.0116], ["N", 0.6596, 0.6597, 0.0137], ["N", 0.8266, 0.9863, 0.0122], ["N", 0.6743, 0.163, 0.0115], ["N", 0.8288, 0.4935, 0.0148], ["N", 0.9982, 0.8146, 0.0128], ["N", 0.0011, 0.3369, 0.0154], ["Ga", 0.1696, 0.6669, 0.0552], ["Ga", 0.3345, 0.9986, 0.0549], ["Ga", 0.1649, 0.1651, 0.0555], ["Ga", 0.3338, 0.4991, 0.0538], ["Ga", 0.4999, 0.834, 0.0563], ["Ga", 0.5023, 0.3365, 0.0544], ["Ga", 0.6652, 0.6654, 0.0546], ["Ga", 0.8318, 0.9966, 0.0546], ["Ga", 0.6669, 0.166, 0.0545], ["Ga", 0.8325, 0.4998, 0.0556], ["Ga", 0.9996, 0.8304, 0.0544], ["Ga", 0.0007, 0.3346, 0.0563], ["N", 0.0, 0.5, 0.0687], ["N", 0.1667, 0.8333, 0.0687], ["N", 0.0, 0.0, 0.0687], ["N", 0.1667, 0.3333, 0.0687], ["N", 0.3333, 0.6667, 0.0687], ["N", 0.3333, 0.1667, 0.0687], ["N", 0.5, 0.5, 0.0687], ["N", 0.6667, 0.8333, 0.0687], ["N", 0.5, 0.0, 0.0687], ["N", 0.6667, 0.3333, 0.0687], ["N", 0.8333, 0.6667, 0.0687], ["N", 0.8333, 0.1667, 0.0687], ["Ga", 0.0, 0.5, 0.1103], ["Ga", 0.1667, 0.8333, 0.1103], ["Ga", 0.0, 0.0, 0.1103], ["Ga", 0.1667, 0.3333, 0.1103], ["Ga", 0.3333, 0.6667, 0.1103], ["Ga", 0.3333, 0.1667, 0.1103], ["Ga", 0.5, 0.5, 0.1103], ["Ga", 0.6667, 0.8333, 0.1103], ["Ga", 0.5, 0.0, 0.1103], ["Ga", 0.6667, 0.3333, 0.1103], ["Ga", 0.8333, 0.6667, 0.1103], ["Ga", 0.8333, 0.1667, 0.1103], ["N", 0.1667, 0.6667, 0.1239], ["N", 0.3333, 1.0, 0.1239], ["N", 0.1667, 0.1667, 0.1239], ["N", 0.3333, 0.5, 0.1239], ["N", 0.5, 0.8333, 0.1239], ["N", 0.5, 0.3333, 0.1239], ["N", 0.6667, 0.6667, 0.1239], ["N", 0.8333, 1.0, 0.1239], ["N", 0.6667, 0.1667, 0.1239], ["N", 0.8333, 0.5, 0.1239], ["N", 0.0, 0.8333, 0.1239], ["N", 1.0, 0.3333, 0.1239], ["Ga", 0.1667, 0.6667, 0.1654], ["Ga", 0.3333, 1.0, 0.1654], ["Ga", 0.1667, 0.1667, 0.1654], ["Ga", 0.3333, 0.5, 0.1654], ["Ga", 0.5, 0.8333, 0.1654], ["Ga", 0.5, 0.3333, 0.1654], ["Ga", 0.6667, 0.6667, 0.1654], ["Ga", 0.8333, 1.0, 0.1654], ["Ga", 0.6667, 0.1667, 0.1654], ["Ga", 0.8333, 0.5, 0.1654], ["Ga", 0.0, 0.8333, 0.1654], ["Ga", 1.0, 0.3333, 0.1654], ["N", 0.0, 0.5, 0.179], ["N", 0.1667, 0.8333, 0.179], ["N", 0.0, 0.0, 0.179], ["N", 0.1667, 0.3333, 0.179], ["N", 0.3333, 0.6667, 0.179], ["N", 0.3333, 0.1667, 0.179], ["N", 0.5, 0.5, 0.179], ["N", 0.6667, 0.8333, 0.179], ["N", 0.5, 0.0, 0.179], ["N", 0.6667, 0.3333, 0.179], ["N", 0.8333, 0.6667, 0.179], ["N", 0.8333, 0.1667, 0.179], ["Ga", 0.0, 0.5, 0.2206], ["Ga", 0.1667, 0.8333, 0.2206], ["Ga", 0.0, 0.0, 0.2206], ["Ga", 0.1667, 0.3333, 0.2206], ["Ga", 0.3333, 0.6667, 0.2206], ["Ga", 0.3333, 0.1667, 0.2206], ["Ga", 0.5, 0.5, 0.2206], ["Ga", 0.6667, 0.8333, 0.2206], ["Ga", 0.5, 0.0, 0.2206], ["Ga", 0.6667, 0.3333, 0.2206], ["Ga", 0.8333, 0.6667, 0.2206], ["Ga", 0.8333, 0.1667, 0.2206], ["N", 0.1667, 0.6667, 0.2342], ["N", 0.3333, 1.0, 0.2342], ["N", 0.1667, 0.1667, 0.2342], ["N", 0.3333, 0.5, 0.2342], ["N", 0.5, 0.8333, 0.2342], ["N", 0.5, 0.3333, 0.2342], ["N", 0.6667, 0.6667, 0.2342], ["N", 0.8333, 1.0, 0.2342], ["N", 0.6667, 0.1667, 0.2342], ["N", 0.8333, 0.5, 0.2342], ["N", 0.0, 0.8333, 0.2342], ["N", 1.0, 0.3333, 0.2342], ["H", 0.3333, 1.0, 0.2558], ["H", 0.1667, 0.1667, 0.2558], ["H", 0.3333, 0.5, 0.2558], ["H", 0.5, 0.8333, 0.2558], ["H", 0.6667, 0.6667, 0.2558], ["H", 0.6667, 0.1667, 0.2558], ["H", 0.8333, 0.5, 0.2558], ["H", 0.0, 0.8333, 0.2558], ["H", 1.0, 0.3333, 0.2558], ["Si", 0.7072, 0.4616, 0.9429], ["O", 0.5058, 0.9343, 0.8107], ["O", 0.1192, 0.6751, 0.7518], ["O", 0.6395, 0.728, 0.7477], ["Si", 0.2454, 0.4231, 0.7057], ["O", 0.8656, 0.8394, 0.7089], ["Ca", 0.7002, 0.3074, 0.7834], ["O", 0.6666, 0.4925, 0.784], ["N", 0.8354, 0.4951, 0.8254], ["O", 0.0782, 0.9885, 0.8861], ["Ca", 0.6438, 0.987, 0.8464], ["Si", 0.6255, 0.2741, 0.7109], ["Si", 0.305, 0.6934, 0.6705], ["O", 0.966, 0.6946, 0.6301], ["Si", 0.9723, 0.0093, 0.8661], ["O", 0.3857, 0.7935, 0.9225], ["N", 0.4498, 0.4407, 0.6569], ["O", 0.2362, 0.9252, 0.9152], ["Si", 0.0418, 0.0919, 0.9455], ["Ca", 0.0081, 0.8149, 0.7419], ["O", 0.0732, 0.201, 0.8074], ["O", 0.762, 0.7166, 0.8141], ["N", 0.1628, 0.3625, 0.6341], ["N", 0.4497, 0.8568, 0.6788], ["N", 0.4947, 0.7064, 0.969], ["O", 0.951, 0.137, 0.9219], ["Si", 0.394, 0.9847, 0.8087], ["O", 0.1241, 0.6508, 0.9183], ["Ca", 0.7262, 0.1494, 0.9255], ["N", 0.5399, 0.3856, 0.8595], ["Si", 0.5569, 0.9629, 0.7059], ["O", 0.3918, 0.391, 0.9604], ["Ca", 0.8577, 0.06, 0.6723], ["N", 0.0485, 0.2315, 0.9674], ["N", 0.0213, 0.1859, 0.8612], ["Si", 0.9813, 0.5322, 0.9349], ["O", 0.475, 0.194, 0.7293], ["O", 0.1734, 0.0031, 0.6808], ["O", 0.5986, 0.3979, 0.9161], ["O", 0.6384, 0.8464, 0.9196], ["N", 0.2496, 0.5588, 0.6909], ["Si", 0.5406, 0.4569, 0.891], ["O", 0.5709, 0.9814, 0.9584], ["O", 0.9267, 0.5905, 0.6825], ["N", 0.2323, 0.8672, 0.7993], ["O", 0.4589, 0.1024, 0.7802], ["O", 0.6961, 0.5461, 0.633], ["Si", 0.0057, 0.3381, 0.6474], ["N", 0.8771, 0.2702, 0.8216], ["Ca", 0.7842, 0.4352, 0.8747], ["Ca", 0.1733, 0.0575, 0.7941], ["Ca", 0.8253, 0.7378, 0.6642], ["N", 0.6895, 0.9361, 0.7096], ["O", 0.3634, 0.1439, 0.8853], ["Ca", 0.4849, 0.5164, 0.7639], ["O", 0.9421, 0.2267, 0.7686], ["N", 0.7887, 0.9892, 0.8065], ["Si", 0.1101, 0.2905, 0.7604], ["N", 0.279, 0.1825, 0.6365], ["Si", 0.2548, 0.5291, 0.806], ["O", 0.8495, 0.5475, 0.9228], ["Si", 0.9159, 0.2622, 0.8594], ["Si", 0.5128, 0.4838, 0.6928], ["Si", 0.9703, 0.4623, 0.8273], ["Ca", 0.419, 0.0654, 0.6591], ["Si", 0.3053, 0.3466, 0.9315], ["O", 0.7525, 0.3399, 0.7327], ["N", 0.1183, 0.5688, 0.8065], ["Ca", 0.2517, 0.1605, 0.7162], ["O", 0.5433, 0.7655, 0.8659], ["Si", 0.4053, 0.2138, 0.8532], ["O", 0.1914, 0.4032, 0.9261], ["Ca", 0.5202, 0.5859, 0.8366], ["Si", 0.2465, 0.8034, 0.9314], ["Si", 0.1522, 0.0173, 0.6478], ["Si", 0.2233, 0.0571, 0.9043], ["Si", 0.8685, 0.8897, 0.8076], ["O", 0.5842, 0.2767, 0.6335], ["N", 0.3945, 0.4318, 0.7188], ["O", 0.6872, 0.3222, 0.959], ["O", 0.9526, 0.6784, 0.7855], ["Si", 0.0282, 0.2985, 0.9361], ["O", 0.8777, 0.1983, 0.6321], ["O", 0.6992, 0.565, 0.9659], ["O", 0.1979, 0.2831, 0.6834], ["N", 0.6809, 0.8593, 0.6398], ["Si", 0.7046, 0.7936, 0.717], ["O", 0.2125, 0.9297, 0.631], ["Ca", 0.5815, 0.8606, 0.7752], ["O", 0.2524, 0.8262, 0.9647], ["O", 0.9555, 0.913, 0.7791], ["Si", 0.9097, 0.1612, 0.8014], ["N", 0.2544, 0.4491, 0.8371], ["O", 0.1776, 0.7132, 0.6594], ["O", 0.766, 0.1818, 0.8762], ["O", 0.4211, 0.6421, 0.7985], ["O", 0.2403, 0.9834, 0.7431], ["O", 0.9757, 0.9412, 0.8352], ["O", 0.4748, 0.9541, 0.7366], ["O", 0.4461, 0.1059, 0.8349], ["Si", 0.5183, 0.8239, 0.9439], ["Si", 0.533, 0.859, 0.6463], ["Si", 0.0116, 0.6189, 0.6539], ["O", 0.6493, 0.6306, 0.8891], ["Si", 0.6585, 0.7855, 0.8894], ["N", 0.9983, 0.4401, 0.8626], ["O", 0.3843, 0.7033, 0.6373], ["O", 0.1165, 0.3596, 0.7289], ["O", 0.3916, 0.4319, 0.9025], ["N", 0.2693, 0.1989, 0.8355], ["Si", 0.2738, 0.3215, 0.6517], ["Ca", 0.9963, 0.4801, 0.7169], ["Ca", 0.2185, 0.5369, 0.8846], ["O", 0.1666, 0.1853, 0.7561], ["O", 0.603, 0.1276, 0.6939], ["O", 0.9626, 0.3113, 0.6799], ["N", 0.9331, 0.3672, 0.9272], ["O", 0.8085, 0.9123, 0.8769], ["N", 0.9792, 0.9372, 0.9592], ["N", 0.6003, 0.3833, 0.6874], ["Si", 0.8046, 0.5957, 0.8031], ["O", 0.6248, 0.6529, 0.6938], ["O", 0.9984, 0.5722, 0.9677], ["Si", 0.4017, 0.0453, 0.7479], ["O", 0.9921, 0.4768, 0.6351], ["Si", 0.1694, 0.2701, 0.8372], ["N", 0.2102, 0.1663, 0.9286], ["Si", 0.5889, 0.4069, 0.6506], ["Si", 0.1197, 0.7047, 0.7857], ["O", 0.5203, 0.9846, 0.6304], ["O", 0.2277, 0.4296, 0.7775], ["O", 0.9944, 0.9795, 0.6374]]}, "structure_after_r2scan": {"lattice_angstrom": [[9.567, 5.524, 0.0], [-9.567, 5.524, 0.0], [0.0, 0.0, 47.094]], "sites_fractional": [["Ga", 0.9971, 0.5007, 0.5937], ["Ga", 0.1687, 0.8454, 0.5955], ["Ga", 0.9947, 0.9996, 0.5959], ["Ga", 0.1643, 0.3377, 0.5951], ["Ga", 0.3366, 0.6689, 0.5964], ["Ga", 0.3243, 0.1729, 0.5971], ["Ga", 0.5201, 0.5118, 0.5965], ["Ga", 0.672, 0.8414, 0.5996], ["Ga", 0.5012, 0.0008, 0.5923], ["Ga", 0.6545, 0.3258, 0.5965], ["Ga", 0.8397, 0.6637, 0.5967], ["Ga", 0.8355, 0.1708, 0.5943], ["N", 0.1683, 0.6721, 0.5843], ["N", 0.3381, 0.0113, 0.5815], ["N", 0.1586, 0.1678, 0.5814], ["N", 0.343, 0.5049, 0.5841], ["N", 0.5013, 0.8315, 0.5817], ["N", 0.4949, 0.3361, 0.5823], ["N", 0.6788, 0.6794, 0.583], ["N", 0.8324, 0.0029, 0.5824], ["N", 0.6684, 0.17, 0.5817], ["N", 0.8261, 0.493, 0.5826], ["N", 0.9995, 0.836, 0.5815], ["N", 0.0012, 0.3395, 0.5804], ["Ga", 0.1677, 0.6682, 0.5411], ["Ga", 0.3339, 0.0023, 0.5405], ["Ga", 0.1653, 0.1662, 0.5406], ["Ga", 0.3354, 0.5007, 0.5414], ["Ga", 0.501, 0.8324, 0.5406], ["Ga", 0.4985, 0.3333, 0.5409], ["Ga", 0.6688, 0.6695, 0.5413], ["Ga", 0.833, 0.9994, 0.541], ["Ga", 0.6674, 0.168, 0.5403], ["Ga", 0.8315, 0.499, 0.5408], ["Ga", 0.9996, 0.834, 0.5406], ["Ga", 0.0003, 0.3337, 0.5398], ["N", 0.0, 0.5, 0.527], ["N", 0.1667, 0.8333, 0.527], ["N", 0.0, 0.0, 0.527], ["N", 0.1667, 0.3333, 0.527], ["N", 0.3333, 0.6667, 0.527], ["N", 0.3333, 0.1667, 0.527], ["N", 0.5, 0.5, 0.527], ["N", 0.6667, 0.8333, 0.527], ["N", 0.5, 0.0, 0.527], ["N", 0.6667, 0.3333, 0.527], ["N", 0.8333, 0.6667, 0.527], ["N", 0.8333, 0.1667, 0.527], ["Ga", 0.0, 0.5, 0.4855], ["Ga", 0.1667, 0.8333, 0.4855], ["Ga", 0.0, 0.0, 0.4855], ["Ga", 0.1667, 0.3333, 0.4855], ["Ga", 0.3333, 0.6667, 0.4855], ["Ga", 0.3333, 0.1667, 0.4855], ["Ga", 0.5, 0.5, 0.4855], ["Ga", 0.6667, 0.8333, 0.4855], ["Ga", 0.5, 0.0, 0.4855], ["Ga", 0.6667, 0.3333, 0.4855], ["Ga", 0.8333, 0.6667, 0.4855], ["Ga", 0.8333, 0.1667, 0.4855], ["N", 0.1667, 0.6667, 0.4719], ["N", 0.3333, 1.0, 0.4719], ["N", 0.1667, 0.1667, 0.4719], ["N", 0.3333, 0.5, 0.4719], ["N", 0.5, 0.8333, 0.4719], ["N", 0.5, 0.3333, 0.4719], ["N", 0.6667, 0.6667, 0.4719], ["N", 0.8333, 1.0, 0.4719], ["N", 0.6667, 0.1667, 0.4719], ["N", 0.8333, 0.5, 0.4719], ["N", 0.0, 0.8333, 0.4719], ["N", 1.0, 0.3333, 0.4719], ["Ga", 0.1667, 0.6667, 0.4303], ["Ga", 0.3333, 1.0, 0.4303], ["Ga", 0.1667, 0.1667, 0.4303], ["Ga", 0.3333, 0.5, 0.4303], ["Ga", 0.5, 0.8333, 0.4303], ["Ga", 0.5, 0.3333, 0.4303], ["Ga", 0.6667, 0.6667, 0.4303], ["Ga", 0.8333, 1.0, 0.4303], ["Ga", 0.6667, 0.1667, 0.4303], ["Ga", 0.8333, 0.5, 0.4303], ["Ga", 0.0, 0.8333, 0.4303], ["Ga", 1.0, 0.3333, 0.4303], ["N", 0.0, 0.5, 0.4167], ["N", 0.1667, 0.8333, 0.4167], ["N", 0.0, 0.0, 0.4167], ["N", 0.1667, 0.3333, 0.4167], ["N", 0.3333, 0.6667, 0.4167], ["N", 0.3333, 0.1667, 0.4167], ["N", 0.5, 0.5, 0.4167], ["N", 0.6667, 0.8333, 0.4167], ["N", 0.5, 0.0, 0.4167], ["N", 0.6667, 0.3333, 0.4167], ["N", 0.8333, 0.6667, 0.4167], ["N", 0.8333, 0.1667, 0.4167], ["Ga", 0.0, 0.5, 0.3752], ["Ga", 0.1667, 0.8333, 0.3752], ["Ga", 0.0, 0.0, 0.3752], ["Ga", 0.1667, 0.3333, 0.3752], ["Ga", 0.3333, 0.6667, 0.3752], ["Ga", 0.3333, 0.1667, 0.3752], ["Ga", 0.5, 0.5, 0.3752], ["Ga", 0.6667, 0.8333, 0.3752], ["Ga", 0.5, 0.0, 0.3752], ["Ga", 0.6667, 0.3333, 0.3752], ["Ga", 0.8333, 0.6667, 0.3752], ["Ga", 0.8333, 0.1667, 0.3752], ["N", 0.1667, 0.6667, 0.3616], ["N", 0.3333, 1.0, 0.3616], ["N", 0.1667, 0.1667, 0.3616], ["N", 0.3333, 0.5, 0.3616], ["N", 0.5, 0.8333, 0.3616], ["N", 0.5, 0.3333, 0.3616], ["N", 0.6667, 0.6667, 0.3616], ["N", 0.8333, 1.0, 0.3616], ["N", 0.6667, 0.1667, 0.3616], ["N", 0.8333, 0.5, 0.3616], ["N", 0.0, 0.8333, 0.3616], ["N", 1.0, 0.3333, 0.3616], ["H", 0.3333, 1.0, 0.3399], ["H", 0.1667, 0.1667, 0.3399], ["H", 0.3333, 0.5, 0.3399], ["H", 0.5, 0.8333, 0.3399], ["H", 0.6667, 0.6667, 0.3399], ["H", 0.6667, 0.1667, 0.3399], ["H", 0.8333, 0.5, 0.3399], ["H", 0.0, 0.8333, 0.3399], ["H", 1.0, 0.3333, 0.3399], ["Ga", 0.0019, 0.5044, 0.0036], ["Ga", 0.1692, 0.8247, 0.9996], ["Ga", 0.9882, 0.9751, 0.9981], ["Ga", 0.1571, 0.3214, 0.9997], ["Ga", 0.3487, 0.6677, 0.9997], ["Ga", 0.3325, 0.1673, 0.005], ["Ga", 0.4957, 0.4987, 0.9925], ["Ga", 0.6456, 0.8164, 0.9992], ["Ga", 0.5087, 0.9965, 0.9982], ["Ga", 0.6694, 0.328, 0.9993], ["Ga", 0.8165, 0.6525, 0.9997], ["Ga", 0.8534, 0.1659, 0.0012], ["N", 0.1774, 0.6652, 0.0143], ["N", 0.3394, 0.001, 0.0118], ["N", 0.1595, 0.1541, 0.0135], ["N", 0.3283, 0.4892, 0.0121], ["N", 0.4984, 0.8381, 0.0166], ["N", 0.503, 0.3335, 0.0118], ["N", 0.6575, 0.6607, 0.0139], ["N", 0.8254, 0.9873, 0.0126], ["N", 0.6759, 0.1638, 0.0113], ["N", 0.8279, 0.4945, 0.0146], ["N", 0.9965, 0.8146, 0.0129], ["N", 0.0012, 0.3379, 0.0159], ["Ga", 0.1697, 0.667, 0.0551], ["Ga", 0.3348, 0.9991, 0.0547], ["Ga", 0.1645, 0.1651, 0.0552], ["Ga", 0.3332, 0.4987, 0.0538], ["Ga", 0.5, 0.8341, 0.0563], ["Ga", 0.5022, 0.3365, 0.0543], ["Ga", 0.6649, 0.666, 0.0547], ["Ga", 0.8312, 0.9971, 0.0544], ["Ga", 0.6679, 0.166, 0.0541], ["Ga", 0.8322, 0.4999, 0.0554], ["Ga", 0.9992, 0.8304, 0.0545], ["Ga", 0.0004, 0.3343, 0.0563], ["N", 0.0, 0.5, 0.0687], ["N", 0.1667, 0.8333, 0.0687], ["N", 0.0, 0.0, 0.0687], ["N", 0.1667, 0.3333, 0.0687], ["N", 0.3333, 0.6667, 0.0687], ["N", 0.3333, 0.1667, 0.0687], ["N", 0.5, 0.5, 0.0687], ["N", 0.6667, 0.8333, 0.0687], ["N", 0.5, 0.0, 0.0687], ["N", 0.6667, 0.3333, 0.0687], ["N", 0.8333, 0.6667, 0.0687], ["N", 0.8333, 0.1667, 0.0687], ["Ga", 0.0, 0.5, 0.1103], ["Ga", 0.1667, 0.8333, 0.1103], ["Ga", 0.0, 0.0, 0.1103], ["Ga", 0.1667, 0.3333, 0.1103], ["Ga", 0.3333, 0.6667, 0.1103], ["Ga", 0.3333, 0.1667, 0.1103], ["Ga", 0.5, 0.5, 0.1103], ["Ga", 0.6667, 0.8333, 0.1103], ["Ga", 0.5, 0.0, 0.1103], ["Ga", 0.6667, 0.3333, 0.1103], ["Ga", 0.8333, 0.6667, 0.1103], ["Ga", 0.8333, 0.1667, 0.1103], ["N", 0.1667, 0.6667, 0.1239], ["N", 0.3333, 1.0, 0.1239], ["N", 0.1667, 0.1667, 0.1239], ["N", 0.3333, 0.5, 0.1239], ["N", 0.5, 0.8333, 0.1239], ["N", 0.5, 0.3333, 0.1239], ["N", 0.6667, 0.6667, 0.1239], ["N", 0.8333, 1.0, 0.1239], ["N", 0.6667, 0.1667, 0.1239], ["N", 0.8333, 0.5, 0.1239], ["N", 0.0, 0.8333, 0.1239], ["N", 1.0, 0.3333, 0.1239], ["Ga", 0.1667, 0.6667, 0.1654], ["Ga", 0.3333, 1.0, 0.1654], ["Ga", 0.1667, 0.1667, 0.1654], ["Ga", 0.3333, 0.5, 0.1654], ["Ga", 0.5, 0.8333, 0.1654], ["Ga", 0.5, 0.3333, 0.1654], ["Ga", 0.6667, 0.6667, 0.1654], ["Ga", 0.8333, 1.0, 0.1654], ["Ga", 0.6667, 0.1667, 0.1654], ["Ga", 0.8333, 0.5, 0.1654], ["Ga", 0.0, 0.8333, 0.1654], ["Ga", 1.0, 0.3333, 0.1654], ["N", 0.0, 0.5, 0.179], ["N", 0.1667, 0.8333, 0.179], ["N", 0.0, 0.0, 0.179], ["N", 0.1667, 0.3333, 0.179], ["N", 0.3333, 0.6667, 0.179], ["N", 0.3333, 0.1667, 0.179], ["N", 0.5, 0.5, 0.179], ["N", 0.6667, 0.8333, 0.179], ["N", 0.5, 0.0, 0.179], ["N", 0.6667, 0.3333, 0.179], ["N", 0.8333, 0.6667, 0.179], ["N", 0.8333, 0.1667, 0.179], ["Ga", 0.0, 0.5, 0.2206], ["Ga", 0.1667, 0.8333, 0.2206], ["Ga", 0.0, 0.0, 0.2206], ["Ga", 0.1667, 0.3333, 0.2206], ["Ga", 0.3333, 0.6667, 0.2206], ["Ga", 0.3333, 0.1667, 0.2206], ["Ga", 0.5, 0.5, 0.2206], ["Ga", 0.6667, 0.8333, 0.2206], ["Ga", 0.5, 0.0, 0.2206], ["Ga", 0.6667, 0.3333, 0.2206], ["Ga", 0.8333, 0.6667, 0.2206], ["Ga", 0.8333, 0.1667, 0.2206], ["N", 0.1667, 0.6667, 0.2342], ["N", 0.3333, 1.0, 0.2342], ["N", 0.1667, 0.1667, 0.2342], ["N", 0.3333, 0.5, 0.2342], ["N", 0.5, 0.8333, 0.2342], ["N", 0.5, 0.3333, 0.2342], ["N", 0.6667, 0.6667, 0.2342], ["N", 0.8333, 1.0, 0.2342], ["N", 0.6667, 0.1667, 0.2342], ["N", 0.8333, 0.5, 0.2342], ["N", 0.0, 0.8333, 0.2342], ["N", 1.0, 0.3333, 0.2342], ["H", 0.3333, 1.0, 0.2558], ["H", 0.1667, 0.1667, 0.2558], ["H", 0.3333, 0.5, 0.2558], ["H", 0.5, 0.8333, 0.2558], ["H", 0.6667, 0.6667, 0.2558], ["H", 0.6667, 0.1667, 0.2558], ["H", 0.8333, 0.5, 0.2558], ["H", 0.0, 0.8333, 0.2558], ["H", 1.0, 0.3333, 0.2558], ["Si", 0.6962, 0.4569, 0.9431], ["O", 0.4847, 0.9255, 0.8108], ["O", 0.1042, 0.6745, 0.7516], ["O", 0.6269, 0.726, 0.7477], ["Si", 0.2293, 0.4199, 0.7056], ["O", 0.8501, 0.8383, 0.7076], ["Ca", 0.6841, 0.3057, 0.7844], ["O", 0.6479, 0.4889, 0.7841], ["N", 0.8174, 0.4912, 0.8249], ["O", 0.0586, 0.9833, 0.8859], ["Ca", 0.6254, 0.982, 0.846], ["Si", 0.6129, 0.2728, 0.7111], ["Si", 0.2902, 0.6907, 0.6702], ["O", 0.9384, 0.6867, 0.6316], ["Si", 0.9557, 0.0064, 0.8652], ["O", 0.3726, 0.7903, 0.9235], ["N", 0.43, 0.4326, 0.6585], ["O", 0.2233, 0.9214, 0.9137], ["Si", 0.0203, 0.0815, 0.9457], ["Ca", 0.9933, 0.8123, 0.741], ["O", 0.0549, 0.1964, 0.8069], ["O", 0.7459, 0.714, 0.8139], ["N", 0.1484, 0.3576, 0.6345], ["N", 0.4364, 0.8538, 0.6788], ["N", 0.4907, 0.7058, 0.9691], ["O", 0.9333, 0.1292, 0.9221], ["Si", 0.3762, 0.9799, 0.8089], ["O", 0.1118, 0.6474, 0.9175], ["Ca", 0.714, 0.1402, 0.9242], ["N", 0.5249, 0.382, 0.8597], ["Si", 0.5428, 0.9608, 0.706], ["O", 0.3742, 0.379, 0.9615], ["Ca", 0.8495, 0.0614, 0.6744], ["N", 0.0263, 0.2246, 0.9681], ["N", 0.0054, 0.1831, 0.8609], ["Si", 0.9715, 0.5259, 0.9343], ["O", 0.4637, 0.1934, 0.7299], ["O", 0.1673, 0.0018, 0.6806], ["O", 0.5901, 0.3955, 0.9159], ["O", 0.6249, 0.8458, 0.9189], ["N", 0.2355, 0.5564, 0.6906], ["Si", 0.5266, 0.4521, 0.8913], ["O", 0.5625, 0.979, 0.9586], ["O", 0.9116, 0.5857, 0.6831], ["N", 0.2127, 0.8643, 0.7998], ["O", 0.4446, 0.0978, 0.7804], ["O", 0.6548, 0.5324, 0.63], ["Si", 0.9922, 0.3358, 0.6477], ["N", 0.8589, 0.2655, 0.821], ["Ca", 0.7705, 0.4351, 0.8743], ["Ca", 0.1564, 0.0546, 0.7934], ["Ca", 0.8, 0.7347, 0.6628], ["N", 0.6756, 0.935, 0.7101], ["O", 0.3424, 0.143, 0.8847], ["Ca", 0.4683, 0.514, 0.7641], ["O", 0.9257, 0.224, 0.7679], ["N", 0.7714, 0.9851, 0.806], ["Si", 0.0936, 0.2879, 0.76], ["N", 0.2697, 0.18, 0.6367], ["Si", 0.2372, 0.526, 0.8058], ["O", 0.8409, 0.5475, 0.9243], ["Si", 0.898, 0.2577, 0.8585], ["Si", 0.4963, 0.4805, 0.6934], ["Si", 0.952, 0.458, 0.8266], ["Ca", 0.4086, 0.0602, 0.6592], ["Si", 0.2899, 0.3364, 0.9322], ["O", 0.7396, 0.3391, 0.733], ["N", 0.1011, 0.5659, 0.8062], ["Ca", 0.241, 0.1599, 0.7162], ["O", 0.5274, 0.7603, 0.8655], ["Si", 0.3891, 0.2117, 0.8526], ["O", 0.1775, 0.3952, 0.9273], ["Ca", 0.5015, 0.5792, 0.8364], ["Si", 0.2323, 0.8006, 0.9308], ["Si", 0.1435, 0.0135, 0.6476], ["Si", 0.2045, 0.0514, 0.9037], ["Si", 0.8517, 0.8863, 0.8068], ["O", 0.5739, 0.2717, 0.6343], ["N", 0.377, 0.4273, 0.7192], ["O", 0.6785, 0.3184, 0.9591], ["O", 0.9356, 0.6752, 0.7851], ["Si", 0.0123, 0.292, 0.9359], ["O", 0.8642, 0.1958, 0.6326], ["O", 0.685, 0.5567, 0.9666], ["O", 0.1787, 0.2765, 0.6839], ["N", 0.6701, 0.8532, 0.6403], ["Si", 0.6899, 0.7916, 0.7169], ["O", 0.2023, 0.924, 0.6309], ["Ca", 0.5619, 0.8549, 0.775], ["O", 0.2337, 0.827, 0.9638], ["O", 0.939, 0.9092, 0.7784], ["Si", 0.8917, 0.1571, 0.8005], ["N", 0.2362, 0.4461, 0.837], ["O", 0.1614, 0.7095, 0.6593], ["O", 0.749, 0.175, 0.8756], ["O", 0.404, 0.6378, 0.7984], ["O", 0.227, 0.9837, 0.7435], ["O", 0.9599, 0.9386, 0.8344], ["O", 0.4592, 0.9512, 0.7365], ["O", 0.4292, 0.1016, 0.835], ["Si", 0.5077, 0.8213, 0.944], ["Si", 0.5226, 0.8551, 0.6466], ["Si", 0.9947, 0.6156, 0.6542], ["O", 0.6324, 0.6263, 0.8898], ["Si", 0.6433, 0.782, 0.8888], ["N", 0.9786, 0.4353, 0.8619], ["O", 0.3726, 0.7012, 0.6374], ["O", 0.1018, 0.3612, 0.729], ["O", 0.3778, 0.4229, 0.9037], ["N", 0.2565, 0.2005, 0.8343], ["Si", 0.2568, 0.3151, 0.6523], ["Ca", 0.9825, 0.4802, 0.7173], ["Ca", 0.1949, 0.5241, 0.8841], ["O", 0.149, 0.1819, 0.7553], ["O", 0.5898, 0.1257, 0.6943], ["O", 0.9484, 0.3099, 0.6801], ["N", 0.9211, 0.362, 0.9248], ["O", 0.7924, 0.9085, 0.8762], ["N", 0.9545, 0.9283, 0.9602], ["N", 0.5865, 0.3815, 0.6878], ["Si", 0.7877, 0.5931, 0.8026], ["O", 0.608, 0.6496, 0.6941], ["O", 0.9986, 0.5568, 0.9672], ["Si", 0.3882, 0.0436, 0.748], ["O", 0.9794, 0.4754, 0.6352], ["Si", 0.1525, 0.2672, 0.8364], ["N", 0.191, 0.1561, 0.9294], ["Si", 0.5657, 0.3965, 0.6512], ["Si", 0.1028, 0.7024, 0.7856], ["O", 0.5126, 0.982, 0.6307], ["O", 0.2104, 0.4244, 0.7777], ["O", 0.9866, 0.9769, 0.637]]}, "definitions": "The barrier for holes is the channel's valence edge less the insulator's, and that for electrons is the insulator's conduction edge less the channel's. By our own rule, the glass's valence edge passes over one filled level for every 20 anions, which in oxides usually puts it 0.2 to 0.7 eV under the highest, and with nitrogen can put it further. Its conduction edge passes over up to as many empty levels that are spread over fewer than ten atoms.", "run_times": ["r²SCAN and HSE06 on the channel's crystal (4 atoms): 11 s on 16 vCPUs (Intel Xeon).", "melt, quench and vibrations of the glass with PET-MAD, 6 runs (124 atoms): 1,446 to 1,558 s each on 4 vCPUs (Intel Xeon).", "r²SCAN relaxation of the glass in the DFT code, 6 runs (124 atoms): 259 to 602 s each on 16 vCPUs (Intel Xeon).", "levels of the glass in the DFT code, once with HSE06 and twice with dielectric-dependent PBE0, 6 runs (124 atoms): 374 to 1,084 s each on 16 vCPUs (Intel Xeon).", "melt and quench of the insulator on the channel with PET-MAD, 10 runs (300 atoms): 548 to 1,594 s each on 16 vCPUs (AMD EPYC, Intel Xeon).", "r²SCAN relaxation of the stack in the DFT code, 10 runs (390 atoms): 411 to 1,501 s each on 16 vCPUs (Intel Xeon)."]}